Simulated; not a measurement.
{"formula": "Co2NbGa", "space_group": "Fm-3m", "property": "phonon-limited electrical resistivity", "method": {"name": "Harmonic phonons and their coupling to each spin's electrons by linear response in PBEsol, without spin–orbit coupling, and then the Boltzmann equation with the spins held in the ground state's order, whose result our own script scales to the converged plasma energies", "program": "dft", "known_error": "It leaves out magnons and disorder of the spins, and in our tests it gave 0.24 to 0.79 times the measured resistivities of seven magnets that are ordered at 300 K, and Fe's current a polarisation of 21%, against 77% measured in a film (arXiv:2412.20531)."}, "notes": ["The mesh of phonons stands for a supercell 12 Å wide.", "The current is shared between the spins by Ziman's formula, as if only phonons scattered, and no collision flipped a spin.", "Magnons and disorder of the spins are left out. They add to the resistivity and mix the two spins' currents, the more so the nearer the ordering temperature is, which isn't calculated here.", "A magnet's phonons are interpolated plainly, with no correction from the mesh for the Fermi surface, which can put λ a fifth or more off.", "These numbers are for spins that are held in order, which can itself make directions differ. If the real crystal orders only below 300 K, or not at all, then at 300 K its current isn't polarised, and any disordered moments may scatter more than the phonons do.", "It's in PBEsol since we don't run r²SCAN's linear response on magnets.", "The remaining notes are on the crystal's structure and ground state.", "r²SCAN can give a metal moments that are too large, or that the real one lacks, and can choose the wrong order."], "caution": "Some of these results are doubtful; see the notes after them.", "values": {"resistivity_300K_microohm_cm": 41, "current_weighted_mean_free_path_300K_nm": 6.5, "currents_spin_polarisation_towards_the_majority_percent": 100, "carriers_by_spin": {"majority": {"plasma_energy_eV": 2.9, "states_at_fermi_level_per_eV_per_atom": 0.23, "electron_phonon_coupling_lambda": 0.27, "transport_electron_phonon_coupling": 0.3}, "minority": {"has_next_to_no_states_at_fermi_level": true}}}, "structure": {"cell": {"a": 5.924}, "sites": [["Co", "8c", 0.25, 0.25, 0.25], ["Nb", "4a", 0, 0, 0], ["Ga", "4b", 0.5, 0.5, 0.5]], "relaxed_in": "r²SCAN", "starting_structure": "a measured one from the Crystallography Open Database"}, "ground_state": {"method": "r²SCAN", "program": "dft", "energy_above_hull_meV_per_atom": 0, "magnetic_order": "ferromagnetic"}, "notes_on_the_results": {"notes": ["The values aren't for the structure given, but for the one to which it relaxes again in PBEsol, where its volume is 2.0% smaller. The moments within its atoms' spheres are 17% below the ground state's, and its net moment is 2.00 μB per formula unit, against the ground state's 2.00.", "Any mean free path isn't scaled to the converged plasma energies, and its convergence wasn't checked. With an eighth of the points on the mesh for the Fermi surface, the resistivity differs by 7%. For any spin that carries much of the current, the full mesh's density of states is within 3% of the converged one. The phonons' own mesh wasn't refined. The phonons were calculated directly at none of the wavevectors that would double the primitive cell, so an instability there could be missed."]}, "run_times": {"this_property": ["PBEsol single point (4 atoms, 6×6×6 k-mesh, spin-polarised): 5 s on 4 vCPUs (AMD EPYC).", "PBEsol relaxation, 2 runs (4 atoms, spin-polarised): 9 s (9×9×9 k-mesh, 5 steps) and 18 s (16×16×16 k-mesh, 4 steps) on 4 vCPUs (AMD EPYC).", "PBEsol DFPT electron–phonon coupling with its ground state and Boltzmann resistivity (4 atoms, 9×9×9 k-mesh, 3×3×3 q-mesh, 24×24×24 fine k- and q-mesh, spin-polarised): 5.6 min on 16 vCPUs (AMD EPYC).", "Together these used 92 vCPU-minutes."]}}